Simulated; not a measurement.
{"formula": "ScInO3", "space_group": "Pnma", "property": "electronic permittivity and Born charges", "method": {"name": "HSE06 perturbation theory, with the ions held, on the structure from r²SCAN", "program": "dft", "known_error": "In our tests of HSE06 on 19 crystals without moments, the electronic permittivity was typically 2% from the measured one, and at worst 35% too low."}, "notes": ["The indices and the reflectance, at normal incidence, hold well below the gap and above the vibrations, and the polarisability is by Clausius and Mossotti's relation. A single permittivity is a mean over directions, and the single index and the reflectance follow from the mean electronic permittivity. The principal indices are listed lowest first, and the birefringence is their spread.", "Tensors have x along a and y in the plane of a and b, and a Born tensor is that of the atom at its site's listed position, with a row for each direction of the field. An element's sites are numbered in the structure's order.", "The remaining notes are on the crystal's structure and ground state.", "The gap in r²SCAN is typically 20 to 30% too narrow, by our tests."], "caution": "Some of these results are doubtful; see the notes after them.", "structure": {"cell": {"a": 5.539, "b": 8.197, "c": 5.263}, "sites": [["Sc", "4c", 0.0527, 0.25, 0.4791], ["In", "4a", 0, 0, 0], ["O", "4c", 0.4036, 0.25, 0.6642], ["O", "8d", 0.1839, 0.5872, 0.6797]], "relaxed_in": "r²SCAN", "starting_structure": "a guess, made by putting other elements into a known structure and scaling its cell"}, "values": {"electronic_permittivity": 4.19, "refractive_index": 2.05, "principal_refractive_indices": [2.019, 2.056, 2.062], "birefringence": 0.044, "reflectance_below_the_gap": 0.118, "electronic_polarisability_Å3_per_formula_unit": 7.34, "electronic_permittivity_tensor": [[4.23, 0, 0], [0, 4.08, 0], [0, 0, 4.25]], "born_charges_e": [{"site": "Sc", "mean": 3.78, "tensor": [[4.04, 0, 0.16], [0, 3.28, 0], [0.3, 0, 4.0]]}, {"site": "In", "mean": 3.38, "tensor": [[3.37, -0.08, 0.13], [-0.06, 3.43, 0.07], [0.11, 0.11, 3.35]]}, {"site": "O1", "mean": -2.46, "tensor": [[-2.3, 0, -0.63], [0, -2.31, 0], [-0.62, 0, -2.79]]}, {"site": "O2", "mean": -2.35, "tensor": [[-2.56, 0.3, -0.01], [0.38, -2.2, 0.15], [-0.07, 0.17, -2.28]]}]}, "ground_state": {"method": "r²SCAN", "program": "dft", "energy_above_hull_meV_per_atom": 141, "magnetic_order": "none"}, "notes_on_the_results": {"notes": ["The structure's stability wasn't tested in HSE06. In r²SCAN a vibration at Γ is imaginary, at 139i cm⁻¹.", "The remaining notes are on the crystal's structure and ground state.", "Another structure of this formula, one from OQMD in space group R-3, lies 103 meV per atom below the crystal."]}, "run_times": {"this_property": ["HSE06 single point (20 atoms, 18 k-points): 12 s on 16 vCPUs (AMD EPYC).", "HSE06 DFPT permittivity and Born charges with their ground state (20 atoms, 18 k-points, further k-points of its own for the field's response): 53 s on 16 vCPUs (AMD EPYC).", "Together these used 17 vCPU-minutes."]}}